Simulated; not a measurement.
{"formula": "HoAsO4", "space_group": "I4_1/amd", "property": "infrared spectrum", "method": {"name": "r²SCAN, from the harmonic vibrations at Γ and the Born charges", "program": "our DFT code", "known_error": "In our tests of r²SCAN on 200 measured infrared and Raman lines of 41 crystals, half of the frequencies were within 1.6% and nine in ten within 7%, soft ones worst, but no intensity was compared with a measurement; none of those tests used our PAW files with 4f in the core."}, "notes": ["By symmetry, the optical modes are 2A1g + 4B1g + B2g + 5Eg, seen in Raman spectra alone; 3A2u + 4Eu, seen in infrared spectra alone; and A1u + A2g + B1u + 2B2u, seen in neither.", "Only a few kinds of bond are examined in naming a mode's motion, so it may also stretch others.", "The lines are at their harmonic, transverse frequencies. Stability away from Γ wasn't calculated. Intensities are areas, averaged over directions and for a mole of the formula as it's written. A relative one has the largest as 100, and is null where symmetry forbids the line. Brackets give the direction of the field that is absorbed. Only the main shares of the kinetic energy are given.", "The remaining notes are on the crystal's structure and ground state.", "Ho is calculated as trivalent, with its 4f electrons held in the core, so their moment and levels are left out. Its PAW file is pslibrary's, regenerated with an added f projector that was set by agreement with VASP.", "The gap in r²SCAN is usually too narrow, but the 4f levels that are left out, above all Pr's and Tb's, can really lie inside a wide gap, and make the real one narrower still."], "caution": "The crystal's structure or ground state is in some doubt; see the notes after the results.", "values": {"infrared_active_lines": 7, "strongest_line_cm-1": 794, "its_intensity_km_per_mol": 1627, "total_intensity_km_per_mol": 3872, "highest_polar_longitudinal_frequency_cm-1": 940, "lines": [{"frequency_cm-1": 93, "symmetry": "B1u", "relative_intensity": null, "raman_active": false, "kinetic_energy": "O 100%", "motion": "turns AsO₄ groups"}, {"frequency_cm-1": 114, "symmetry": "Eg", "relative_intensity": null, "raman_active": true, "kinetic_energy": "Ho 53%, As 31%, O 16%"}, {"frequency_cm-1": 131, "symmetry": "B1g", "relative_intensity": null, "raman_active": true, "kinetic_energy": "Ho 91%"}, {"frequency_cm-1": 158, "symmetry": "Eg", "relative_intensity": null, "raman_active": true, "kinetic_energy": "O 62%, Ho 32%"}, {"frequency_cm-1": 181, "symmetry": "Eu (⊥ c)", "relative_intensity": 20, "raman_active": false, "kinetic_energy": "Ho 44%, O 29%, As 27%"}, {"frequency_cm-1": 203, "symmetry": "A2g", "relative_intensity": null, "raman_active": false, "kinetic_energy": "O 100%", "motion": "turns AsO₄ groups"}, {"frequency_cm-1": 228, "symmetry": "B2g", "relative_intensity": null, "raman_active": true, "kinetic_energy": "O 100%", "motion": "bends AsO₄ groups"}, {"frequency_cm-1": 230, "symmetry": "A2u (∥ c)", "relative_intensity": 23, "raman_active": false, "kinetic_energy": "Ho 44%, O 38%, As 18%", "motion": "stretches Ho–O"}, {"frequency_cm-1": 245, "symmetry": "B1g", "relative_intensity": null, "raman_active": true, "kinetic_energy": "As 55%, O 36%", "motion": "shifts AsO₄ groups"}, {"frequency_cm-1": 245, "symmetry": "Eg", "relative_intensity": null, "raman_active": true, "kinetic_energy": "O 53%, As 33%", "motion": "stretches Ho–O"}, {"frequency_cm-1": 306, "symmetry": "Eu (⊥ c)", "relative_intensity": 0, "raman_active": false, "kinetic_energy": "O 85%", "motion": "turns AsO₄ groups"}, {"frequency_cm-1": 332, "symmetry": "Eu (⊥ c)", "relative_intensity": 29, "raman_active": false, "kinetic_energy": "O 83%, As 17%", "motion": "bends AsO₄ groups"}, {"frequency_cm-1": 341, "symmetry": "A1u", "relative_intensity": null, "raman_active": false, "kinetic_energy": "O 100%", "motion": "bends AsO₄ groups"}, {"frequency_cm-1": 402, "symmetry": "A1g", "relative_intensity": null, "raman_active": true, "kinetic_energy": "O 100%", "motion": "bends AsO₄ groups"}, {"frequency_cm-1": 430, "symmetry": "Eg", "relative_intensity": null, "raman_active": true, "kinetic_energy": "O 86%", "motion": "bends AsO₄ groups"}, {"frequency_cm-1": 447, "symmetry": "A2u (∥ c)", "relative_intensity": 23, "raman_active": false, "kinetic_energy": "O 60%, As 38%", "motion": "bends AsO₄ groups"}, {"frequency_cm-1": 490, "symmetry": "B2u", "relative_intensity": null, "raman_active": false, "kinetic_energy": "O 100%", "motion": "bends AsO₄ groups"}, {"frequency_cm-1": 502, "symmetry": "B1g", "relative_intensity": null, "raman_active": true, "kinetic_energy": "O 78%, As 22%", "motion": "bends AsO₄ groups"}, {"frequency_cm-1": 794, "symmetry": "Eu (⊥ c)", "relative_intensity": 100, "raman_active": false, "kinetic_energy": "O 82%, As 18%", "motion": "stretches As–O antisymmetrically"}, {"frequency_cm-1": 827, "symmetry": "Eg", "relative_intensity": null, "raman_active": true, "kinetic_energy": "O 83%, As 17%", "motion": "stretches As–O antisymmetrically"}, {"frequency_cm-1": 856, "symmetry": "A2u (∥ c)", "relative_intensity": 42, "raman_active": false, "kinetic_energy": "O 81%, As 19%", "motion": "stretches As–O antisymmetrically"}, {"frequency_cm-1": 878, "symmetry": "B2u", "relative_intensity": null, "raman_active": false, "kinetic_energy": "O 100%", "motion": "stretches As–O symmetrically"}, {"frequency_cm-1": 881, "symmetry": "B1g", "relative_intensity": null, "raman_active": true, "kinetic_energy": "O 84%, As 16%", "motion": "stretches As–O antisymmetrically"}, {"frequency_cm-1": 893, "symmetry": "A1g", "relative_intensity": null, "raman_active": true, "kinetic_energy": "O 100%", "motion": "stretches As–O symmetrically"}]}, "structure": {"origin_choice": 2, "cell": {"a": 7.027, "c": 6.264}, "sites": [["Ho", "4a", 0, 0.75, 0.125], ["As", "4b", 0, 0.25, 0.375], ["O", "16h", 0, 0.068, 0.1995]], "relaxed_in": "r²SCAN", "starting_structure": "a calculated one from the Materials Project"}, "measured": ["The measured highest Raman-active phonon that isn't an LO mode is 895 cm⁻¹, the highest Raman-active mode, at room temperature, by Raman scattering, on a single crystal (Barros de Oliveira, thesis, 2012).", "A measured frequency includes anharmonicity, which a harmonic one leaves out, and a mode that the measurement doesn't see can lie higher."], "ground_state": {"method": "r²SCAN", "program": "our DFT code", "energy_above_hull_meV_per_atom": 0, "magnetic_order_without_4f_moments": "none"}, "notes_on_the_results": {"notes": ["The Born charges, as means over directions and each element's atoms, are 4.03 for Ho, 3.62 for As and −1.91 for O. A line's dipole needn't follow from the mean Born charges, since their principal values run from −2.85 to −1.07 for O.", "The remaining notes are on the crystal's structure and ground state.", "Only estimates put some other structures of this formula higher, so one may still be lower. They rest partly on a stored DFT result in our DFT code's r²SCAN+rVV10, shifted by a fit to the scale of our DFT code's r²SCAN, and partly on a structure that a learned potential relaxed, and DFT didn't."]}, "run_times": {"this_property": ["Our DFT code, r²SCAN DFPT Γ-point phonons, permittivity and Born charges with their ground state (12 atoms, 4×4×4 k-mesh, 4×4×4 k-mesh for the field's response in a reduced basis, 8×8×8 k-mesh for the sum of the electric susceptibility): 3.0 min on 16 vCPUs (AMD EPYC)."]}}